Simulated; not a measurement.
{"formula": "Zr2Sb", "space_group": "C2/m", "property": "Mössbauer parameters", "of": {"nucleus": "121Sb"}, "method": {"name": "r²SCAN", "program": "dft", "known_error": "In our tests its isomer shifts missed 16 measured ones by 0.5 mm/s on average, and its quadrupole couplings missed 83 measured ones of various elements, three of them Sb's, by 10% in the median."}, "notes": ["The parameters are for atoms at rest. Velocities are for the γ ray of 37.13 keV. The coupling is eQVzz, for the ground level's tabulated quadrupole moment Q of −543 mb (Stone, IAEA, INDC(NDS)-0833, 2021).", "The isomer shift is against InSb, from the density at the nucleus by a straight line that is fitted to the measured shifts of 16 sites. In our tests that line put InSb itself at +0.47 mm/s, and not at zero. How well it ranks similar crystals hasn't been tested.", "Spin–orbit coupling is left out, which can move the gradients at and beside Sb. In our tests it moved some heavy elements' by next to nothing, and Bi's in Bi₂Se₃ by over half."], "caution": "The crystal's structure or ground state is in some doubt; see the notes after the results.", "structure": {"cell": {"a": 5.789, "b": 5.786, "c": 8.12, "beta": 90.73}, "sites": [["Zr", "4g", 0, 0.2496, 0], ["Zr", "4i", 0.2419, 0, 0.6337], ["Sb", "4i", 0.2549, 0, 0.2713]], "relaxed_in": "r²SCAN", "starting_structure": "a calculated one from the Alexandria database"}, "values": {"sites": {"Sb": {"isomer_shift_mm_per_s": 2.4, "quadrupole_coupling_mm_per_s": 1.09, "Vzz_1e21_V_per_m2": -2.49, "asymmetry": 0.05, "Vzz_axis": "along c (towards a neighbouring Zr)"}}}, "ground_state": {"method": "r²SCAN", "program": "dft", "energy_above_hull_meV_per_atom": 13, "magnetic_order": "none"}, "notes_on_the_results": {"notes": ["By Löwdin's projections, Sb's valence shell holds 1.46 s and 3.76 p electrons, of which the p orbital along the axis of Vzz holds 1.27 electrons, and the two across it 1.25 each on average. These counts move charge from anions to cations, so they compare only between sites with like neighbours, and to about 0.03 electron. In our tests an imbalance of under 0.2 electron followed the gradient poorly. In a few test crystals an s electron was worth about −19 mm/s of shift, and a p electron +1.", "The remaining notes are on the crystal's structure and ground state.", "The crystal lies 13 meV per atom above another structure of this formula, one from the Materials Project in space group I4/mmm."]}, "run_times": {"this_property": ["r²SCAN single point with electric field gradients, 2 runs (6 atoms): 17 s (2,800 k-points) and 20 s (1,352 k-points) on 16 vCPUs.", "r²SCAN single point (6 atoms, 648 k-points): 47 s on 4 vCPUs (Intel Xeon).", "Together these used 13 vCPU-minutes."]}}